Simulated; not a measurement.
{"formula": "Hf6FeZn2", "space_group": "P-62m", "property": "magnetic ground state among collinear orders", "method": {"name": "r²SCAN", "program": "dft", "known_error": "On metals of V to Ni other than oxides and halides in our tests, it told rightly whether a magnet has a net moment or is an antiferromagnet in 82 of 96, made strong magnets' net moments 14% too large on average, and gave moments to 13 of 22 that have no magnetic order. Its competing phases and elements may have used any of our builds. Put on one zero, their energies agreed within 0.13 meV per atom in nine of ten, but about one magnetic run in fifty ended in another state."}, "notes": ["The moments are spins alone, and a site's is that within a sphere whose radius is about 0.4 of its atom's shortest bond.", "A label such as Hf1 counts that element's sites, in the structure's order.", "The values with spin–orbit coupling rest on a further run, with no atom moved and the spins started along c. All the others leave it out.", "r²SCAN puts the magnetic metals Cr, Fe and Co too low in energy beside many of their compounds, so one that has been made can seem unstable, most of all where that element is among its competing phases.", "Plain r²SCAN's moments in the antiferromagnetic metals that we tested were about right where the measured ones are large, but 1 to 2 μB too high where those are about 2 μB or less. Plain r²SCAN also gives moments, small or large, to many metals that have no magnetic order."], "caution": "Some of these results are doubtful; see the notes after them.", "values": {"magnetic_order": "antiferromagnetic", "kind_of_order_is_decided_in_this_method": true, "net_moment_μB_per_formula_unit": 0.0, "site_moments_μB": {"Hf1": [0.04, -0.04, 0.0], "Hf2": [0.11, -0.11, 0.07, -0.07], "Fe": [1.42, -1.42]}, "with_spin_orbit": {"sizes_of_spin_moments_μB": {"Fe": 1.42}}, "without_it_on_the_same_k_points": {"sizes_of_spin_moments_μB": {"Fe": 1.42}}, "list_of_orders": [{"order": "the ground state's order (spins opposed in none of the Fe–Fe pairs at 3.30 Å and 2/3 at 7.75 Å)", "energy_meV_per_magnetic_atom": -7.5}, {"order": "spins opposed in none of the Fe–Fe pairs at 3.30 Å and 1/3 at 7.75 Å", "energy_meV_per_magnetic_atom": -4.4}, {"order": "parallel spins", "energy_meV_per_magnetic_atom": 0}, {"order": "spins opposed in half of the Fe–Fe pairs at 3.30 Å and none at 7.75 Å (1.0 μB on Fe)", "energy_meV_per_magnetic_atom": 37}, {"order": "spins opposed in all of the Fe–Fe pairs at 3.30 Å and none at 7.75 Å (0.3 μB on Fe)", "energy_meV_per_magnetic_atom": 53}]}, "structure": {"cell": {"a": 7.734, "c": 3.321}, "sites": [["Hf", "3f", 0.3948, 0, 0], ["Hf", "3g", 0.7474, 0, 0.5], ["Fe", "1a", 0, 0, 0], ["Zn", "2d", "1/3", "2/3", 0.5]], "relaxed_in": "r²SCAN", "starting_structure": "a calculated one from the Alexandria database"}, "ground_state": {"method": "r²SCAN", "program": "dft", "energy_above_hull_meV_per_atom": 74}, "notes_on_the_results": {"notes": ["By their coarse meshes of k-points, the list's energies can be several meV off.", "Spins are parallel out to 6.64 Å, and opposed in 2/3 of the Fe–Fe pairs at 7.73 Å and in 2/3 at 8.42 Å. The spins form alternating (100) layers, 6.7 Å apart.", "This is the lowest state found from 12 collinear starts. The list's distances and energies, per Fe, are from rougher runs with fewer k-points, on the structure relaxed from parallel spins. With the two compared states relaxed and with the full k-points, this state lies 10.5 meV per Fe below parallel spins. The list leaves out further states, from +43 up."]}}